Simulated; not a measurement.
{"formula": "Mg2Co3Ga", "space_group": "P6_3/mmc", "property": "optical response and colour of a metal", "method": {"name": "r²SCAN", "program": "dft", "known_error": "In our tests on 21 metals, its reflectance near 633 nm missed the measured one by 4 percentage points in the median, but by 19 to 28 in copper, TiN and AuAl₂, and in an earlier test by 38 in VN."}, "notes": ["The spectrum is that of independent particles, without local fields or spin–orbit coupling. The free electrons' damping isn't calculated, but taken as 0.1 eV. The transitions between bands are smeared by 0.1 eV, and their lifetimes, which would smooth peaks and dips, are left out.", "A reflectance is a flat surface's at normal incidence, and the colour is that of its mirror reflection in daylight. They and ε are means over polarisations. The film is free-standing and has that mean ε, and the sunlight is AM1.5G. The sphere is far smaller than the wavelength, and a value for a range is a mean over photon energy.", "These are the figures of the magnetic order that is given, and can change much with that order. The plasma energy and colour can be far off if the moments are false.", "The lowest plasmon is taken as the first energy at which ε₁ rises through zero with an ε₂ under 2, or under 5 if that zero is sharp. The strongest peak of energy loss can lie far higher. Over 8 eV ε₁ often grazes zero, so the plasmon can be many eV wide, and another zero could have counted. Its energy hasn't been tested against measurement.", "The remaining notes are on the crystal's structure and ground state.", "r²SCAN puts the magnetic metals Cr, Fe and Co too low in energy beside many of their compounds, so one that has been made can seem unstable, most of all where that element is among its competing phases.", "r²SCAN can give a metal moments that are too large, or that the real one lacks, and can choose the wrong order."], "caution": "The crystal's structure or ground state is in some doubt; see the notes after the results.", "values": {"unscreened_plasma_energy_of_free_electrons_eV": 3.13, "least_unscreened_plasma_energy_over_polarisations_eV": 3.03, "polarisation_of_plasmon_and_onset": "none, as they are those of the mean ε", "lowest_plasmon_eV": 14.96, "interband_onset_eV": null, "reflectance_percent": {"450 nm": 54, "550 nm": 51, "633 nm": 57, "650 nm": 59}, "permittivity_at_633_nm": {"ε1": -5.3, "ε2": 14}, "interband_ε2": {"0.5 eV": 94, "0.75 eV": 81, "1 eV": 52, "1.25 eV": 35, "1.5 eV": 27, "2 eV": 14, "3 eV": 11, "5 eV": 7.1}, "plasmonic_quality_−ε1/ε2_at_633_nm": 0.37, "colour_CIELAB": {"L*": 78, "a*": 2, "b*": 0, "C*": 2}, "sunlight_absorbed_by_an_opaque_piece_percent": 37, "daylight_through_a_10_nm_film_percent": 28, "width_of_hyperbolic_range_eV": 0.0, "absorption_of_a_small_sphere_in_water_um2_per_um3": {"400 to 700 nm": 19, "700 to 1350 nm": 4.4}, "mean_interband_ε2_from_800_to_2500_nm": 56}, "structure": {"cell": {"a": 4.895, "c": 8.021}, "sites": [["Mg", "4f", "1/3", "2/3", 0.0679], ["Co", "6h", 0.8296, 0.6592, 0.25], ["Ga", "2a", 0, 0, 0]], "relaxed_in": "r²SCAN", "starting_structure": "a calculated one from the Open Quantum Materials Database"}, "ground_state": {"method": "r²SCAN", "program": "dft", "energy_above_hull_meV_per_atom": 9, "magnetic_order": "ferromagnetic"}, "notes_on_the_results": {"notes": ["The free electrons' plasma energy is 3.13 eV (3.2 across c and 3.0 along c). The mean ε₁ first rises through zero at 0.42 eV, but with an ε₂ of 108 that is too damped to count as a plasmon. The lowest zero that is sharp, or has little loss, is the plasmon at 14.96 eV.", "The mean ε₂ of the transitions between bands is already over 1 at 0.3 eV, the lowest energy that is looked at, so no onset is given. A clear window, in which it stays under 1 just above the plasmon, is looked for only where the plasmon lies under 5 eV.", "At 633 nm, depending on the polarisation, it reflects 56% across c and 59% along c, a contrast of 4 points by the unrounded values.", "The absorption of a small sphere of it in water has no strong, clear peak between 0.5 and 5 eV, but rises to 73 μm² per μm³ by 5 eV. The sphere's plasmon needs ε₁ near −3.5 and a small ε₂.", "From 0.3 eV, the lowest energy that is looked at, to 0.62 eV, ε₁ is negative for one polarisation and positive for another, and that is the widest of several such stretches. But to count as hyperbolic it has to be larger in size than ε₂ in both, and no such range is 0.05 eV wide. Within that stretch it comes nearest at 0.39 eV, where ε is −23 + 104i across c and 31 + 132i along c.", "The remaining notes are on the crystal's structure and ground state.", "The crystal lies 9 meV per atom above another structure of this formula, one from our own calculations in space group R-3m."]}, "run_times": {"this_property": ["r²SCAN single point with independent-particle optics (12 atoms, 600 k-points, 172 bands, k·p interpolation between the k-points, spin-polarised): 92 s on 16 vCPUs (AMD EPYC)."]}}